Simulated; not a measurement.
{"reaction": "[Zn(H₂O)₆]²⁺ + HO₂⁻ ⇌ [Zn(HO₂)(H₂O)₅]⁺ + H₂O", "what": "Binding of HO₂⁻, to give Zn(II) with 1 × peroxide, at a net charge of +1", "ligand": {"name": "peroxide", "as_a_neutral_molecule": "H₂O₂", "SMILES_without_its_movable_protons,_and_with_its_donors_numbered": "[O-:1][O-:2]"}, "about": "An equilibrium in water at 25 °C and infinite dilution, of the sort that decides what wet etches, cleans and polishes dissolve and keep in solution. A complex here has one central atom, and is given in its lowest form found, with whatever number of bound waters that has. Ions and ligands are crossed to fill series, so many of these species would really precipitate, polymerise or react further, or form too slowly to be seen, and none of that is considered.", "series": ["Binding of HO₂⁻, to give M(II) with 1 × peroxide, at a net charge of +1", "Binding of L, with a charge of −1, to give Zn(II) with 1 × L, at a net charge of +1", "Binding of HO₂⁻, to give Zn(II) with n × peroxide, at a net charge of +2 − n"], "method": {"solvent": "There are two models of the water, both inside a continuum. The fuller one gives each solute 12 explicit outer waters, beyond any that are bound to its centre. The other has no outer waters. The continuum has no hydrogen bonds, and hydrates small or highly charged ions too weakly, so without outer waters a reaction that neutralises charge is often too favourable by many powers of ten.", "structures": "The learned potential OrbMol-v2, with a cheap continuum and corrections from DFT, searched the number of bound waters, the donors, the protons' places, the shape and the conformation. The lowest forms were then relaxed in B3LYP-D4 by PySCF, in C-PCM water with SMD's radii, with def2-SVP on H to F, def2-TZVP on heavier atoms (less the main groups' f functions), and diffuse functions on N, chalcogens and halogens. They were ranked by their free energy in ωB97M-V, the main method, less 8 kJ/mol for each bound water, which is our estimate of its gain from outer waters. The lowest was given outer waters, as were any close second and any likely form with one or two more bound waters, which may last only among outer ones. The lowest of those was then taken, by that method and the potential's vibrations, or by DFT's own where those were in doubt. It's used in every method. The model with no outer waters uses the form from which that cluster was begun, which needn't be its own lowest. Except under its clusters, a species is described below as it is with no outer waters.", "outer_waters": "The learned potential searched about 250 arrangements of the outer waters on that form, and B3LYP-D4 relaxed the whole of the likeliest cluster in which the solute keeps its protons and ligands. Its vibrations are from one-sided differences of DFT's forces, less the potential's estimate of their anharmonic error. A solute X has the chemical potential of X(H₂O)₁₂, less that of (H₂O)₁₂ at a twelfth of the liquid's concentration. One minimum so stands for the liquid's many arrangements. Bound waters may come off as it relaxes, which leaves more than 12 outer ones, and those further ones are subtracted at water's own chemical potential. The solute's conformation isn't searched again among the waters, so it may keep an inner hydrogen bond that they would really open. A free ligand, or an ion with only water's ligands, usually has the mean of two or three independent searches. Any CCSD(T) value with outer waters is ωB97M-V's, plus what CCSD(T) changes in the reaction without them, in which each proton is for this counted as H₃O⁺ less H₂O. There is none if a species has another form among the waters.", "free_energies": "All methods share the terms for nuclear motion: a rigid rotor with B3LYP-D4's unscaled harmonic vibrations, from differences of its forces, with Grimme's free-rotor entropy for modes under about 100 cm⁻¹. Small imaginary wavenumbers, which waters' nearly free turns often give, count as real. The terms include the spin's multiplicity and the symmetry number, which for a complex and its clusters is that of its donors on the nearest ideal polyhedron, halved if it's chiral and its ligand isn't. A linear complex has the whole molecule's, if that is larger. Other forms, conformers and orbital degeneracy aren't counted. Solutes are at 1 mol/L, and water is the pure liquid.", "energies": "Final energies are single points by PySCF, in the def2-TZVPD basis with density fitting, in SMD's continuum of water at 25 °C, with SMD18's radii for Br and I and at least 2 Å for each metal. Elements past Kr have def2's scalar-relativistic core potentials, and there is no other relativity, no spin–orbit coupling and no counterpoise correction. The second continuum is C-PCM, with 1.2 times the van der Waals radii (1.32 Å for H, and at least 2.4 Å for metals) and no surface tensions. The values in a vacuum are on the same structures. There most ions with two or more negative charges don't bind their last electrons, which only the basis holds in. CCSD(T) is a composite estimate of its basis limit in a vacuum, with ωB97M-V's solvation energy added: Hartree–Fock in quadruple zeta, MP2's correlation extrapolated from triple and quadruple zeta (both by PySCF), and Psi4's DLPNO-CCSD(T) less its local MP2 in triple zeta, with its normal cut-offs, but for a tight one on pairs and looser ones on triples. The bases are jun-cc-pV(n+d)Z for H, B to F and Al to Cl, cc-pwCVnZ for the d block, and aug-cc-pwCVnZ less its highest diffuse shell for the heavier p block, with core potentials from Cu on. The d block's outer cores and the heavier p block's d shells are correlated, and other cores are frozen. On 14 small reactions of ours, the local approximation was 0.014 eV (0.6% of their mean size) from canonical CCSD(T) on average, and at most 0.04 eV (3%), and bound every complex a little too weakly.", "water": "With outer waters, a water molecule's chemical potential is the step from (H₂O)₁₂ to (H₂O)₁₃, by the means of about 16 searches of each. Without them, it's that of one molecule in the continuum, at 55.34 mol/L.", "properties": "Charges, spins and Wiberg's bond orders are of ωB97M-V's orbitals in SMD, in intrinsic atomic orbitals that are built on the free atoms' Hartree–Fock orbitals. The frontier levels are that calculation's too, where the lowest empty one is often a diffuse state, and the dipole is about the centre of mass.", "tests": "Of 464 species that were searched again with twice the starts, 13 came out over 14 kJ/mol lower with outer waters, which is 2.5 powers of ten in a constant, and 13 as much higher. The largest fall was 25 kJ/mol. Of 925 searches of outer waters on ions that had several, 1 ended over 25 kJ/mol above their middle one, or the lower of two. Such a stray is left out, but wouldn't be noticed in a complex with a ligand, which nearly always has only one. In 189 reactions with no outer waters, ωB97M-V/def2-QZVPPD was 2.9 kJ/mol from the main method on average (4.2% of their free energies' mean size). In 189 reactions with no outer waters, ωB97M-V by Psi4 was 0.9 kJ/mol from the main method on average (1.3% of their free energies' mean size).", "runs": "The runs below include those on rival forms, whose warnings needn't apply to the forms that are used."}, "results": [{"model": "with 12 outer waters", "equation": "[Zn(H₂O)₆]²⁺ + HO₂⁻ ⇌ [Zn(HO₂)(H₂O)₅]⁺ + H₂O", "known_error": "Against 553 binding constants that were measured, or follow from measured constants, ωB97M-V's values with 12 outer waters were 2.5 powers of ten off on average (50% of their mean size), with a mean error of +1.8. The other methods' average misses were: PBE0-D3(BJ) 3.3, r²SCAN-D4 2.9, CCSD(T) 2.5 (on 131). Between like-charged cases that differ only in the ion or the ligand, the 2741 changes were off by 67% of their measured mean size, and 92% of the 1754 of a power of ten or more had the right sign. Within one oxidation state, the 2708 changes were off by 67% of their measured mean size, and 92% of the 1736 of a power of ten or more had the right sign. The check of ωB97M-V, whose marks were 2 powers of ten, 50% and 85%, was missed. For the 172 with a ligand that we class, like this one, as binding by two donors, the mean error was +2.3, with a standard deviation of 1.8. For the 137 with this case's charges, the mean error was +1.3, with a standard deviation of 2.0. For the 45 with this ion, the mean error was +2.7, with a standard deviation of 2.1. Too few have this ligand to give an error for those.", "scatter": "Independent searches of one solute's outer waters scatter by about 6 kJ/mol, which here is a standard deviation of about 1.3 in the value.", "log₁₀ K of binding": {"ωB97M-V": 4.2, "PBE0-D3(BJ)": 4.7, "r²SCAN-D4": 4.0, "CCSD(T)": 5.2}, "agreement": "The 4 methods agree in sign, and span 1.2, or 29% of ωB97M-V's value. They share the structures and the model of the water, whose errors aren't in that spread."}, {"model": "with no outer waters", "equation": "[Zn(H₂O)₆]²⁺ + HO₂⁻ ⇌ [Zn(HO₂)(H₂O)₅]⁺ + H₂O", "known_error": "Against 553 binding constants that were measured, or follow from measured constants, ωB97M-V's values with no outer waters were 9.3 powers of ten off on average (185% of their mean size), with a mean error of +9.3. The other methods' average misses were: PBE0-D3(BJ) 10.0, r²SCAN-D4 10.1, LC-ωPBE-D3(BJ) 10.4, CCSD(T) 9.1 (on 188). Between like-charged cases that differ only in the ion or the ligand, the 2741 changes were off by 121% of their measured mean size, and 93% of the 1754 of a power of ten or more had the right sign. Within one oxidation state, the 2708 changes were off by 120% of their measured mean size, and 93% of the 1736 of a power of ten or more had the right sign. The check of ωB97M-V, whose marks were 2 powers of ten, 50% and 85%, was missed. For the 172 with a ligand that we class, like this one, as binding by two donors, the mean error was +9.8, with a standard deviation of 4.6. For the 137 with this case's charges, the mean error was +7.7, with a standard deviation of 4.2. For the 45 with this ion, the mean error was +8.0, with a standard deviation of 5.3. Too few have this ligand to give an error for those.", "log₁₀ K of binding": {"ωB97M-V": 9.6, "PBE0-D3(BJ)": 9.9, "r²SCAN-D4": 10.8, "LC-ωPBE-D3(BJ)": 9.4, "CCSD(T)": 10.6}, "agreement": "The 5 methods agree in sign, and span 1.4, or 15% of ωB97M-V's value. They share the structures and the model of the water, whose errors aren't in that spread.", "in_another_continuum": {"ωB97M-V in C-PCM": 16.1}}], "free_energy's_parts_kJ_per_mol": {"ωB97M-V energy in a vacuum": -965.2, "ωB97M-V SMD solvation": 891.8, "B3LYP-D4 nuclear motion, with spin and symmetry": 18.5, "total with no outer waters": -54.9, "ωB97M-V change to the model with outer waters": 30.8, "total with 12 outer waters": -24.1}, "species": [{"species": "[Zn(H₂O)₆]²⁺", "spin": "singlet", "coordination_number": 6, "shape": "octahedral", "bonds_to_the_centre": [{"donor": "H₂O", "B3LYP-D4_lengths_Å": [2.12, 2.12, 2.121, 2.125, 2.128, 2.128], "ωB97M-V_bond_orders": [0.11, 0.11, 0.11, 0.11, 0.11, 0.11]}], "ωB97M-V_charges_e": {"Zn": 1.58, "H₂O, on average": 0.07}, "most_positive_proton": {"on": "O", "ωB97M-V_charge_e": 0.436, "B3LYP-D4_bond_length_Å": 0.971}, "ωB97M-V_levels_eV": {"highest filled": -12.048, "lowest empty": 0.319}, "ωB97M-V_dipole_D": 6.14, "ωB97M-V_SMD_solvation_energy_kJ_per_mol": -912.2, "CCSD_T1_diagnostic": 0.0096, "B3LYP-D4_zero_point_energy_kJ_per_mol": 382.4, "B3LYP-D4_symmetric_stretch_of_the_bonds_to_the_centre_cm⁻¹": 347, "symmetry_number": 24, "searched": {"relaxations by the learned potential": 264, "constitutions ranked by DFT": 9, "forms that DFT began to relax": 6}, "other_forms": [{"form": "[Zn(H₂O)₅]²⁺", "spin": "singlet", "shape": "trigonal bipyramidal", "donors": {"H₂O": 5}, "free_energy_above_it_with_no_outer_waters_kJ_per_mol": {"ωB97M-V": 15.4, "PBE0-D3(BJ)": 12.4, "r²SCAN-D4": 18.5, "LC-ωPBE-D3(BJ)": 10.0}}], "its_clusters_with_outer_waters": [{"hydrogen_bonds_given_to_the_outer_waters": 12, "hydrogen_bonds_taken_from_them": 5, "ωB97M-V_charge_on_them_e": 0.56, "B3LYP-D4_bonds_to_the_centre_Å": {"H₂O": [2.102, 2.126, 2.15, 2.161, 2.169, 2.171]}, "ωB97M-V_chemical_potential_less_that_with_no_outer_waters_kJ_per_mol": -14.2}, {"hydrogen_bonds_given_to_the_outer_waters": 12, "hydrogen_bonds_taken_from_them": 5, "ωB97M-V_charge_on_them_e": 0.54, "B3LYP-D4_bonds_to_the_centre_Å": {"H₂O": [2.125, 2.137, 2.139, 2.141, 2.162, 2.184]}, "ωB97M-V_chemical_potential_less_that_with_no_outer_waters_kJ_per_mol": -15.3}, {"hydrogen_bonds_given_to_the_outer_waters": 11, "hydrogen_bonds_taken_from_them": 4, "ωB97M-V_charge_on_them_e": 0.56, "B3LYP-D4_bonds_to_the_centre_Å": {"H₂O": [2.119, 2.123, 2.126, 2.138, 2.162, 2.198]}, "ωB97M-V_chemical_potential_less_that_with_no_outer_waters_kJ_per_mol": -17.9}]}, {"species": "HO₂⁻", "spin": "singlet", "the_ligands'_movable_protons_are_on": {"O": 1}, "most_positive_proton": {"on": "O", "ωB97M-V_charge_e": 0.394, "B3LYP-D4_bond_length_Å": 0.971}, "ωB97M-V_most_negative_donor's_charge_e": -0.85, "ωB97M-V_levels_eV": {"highest filled": -8.121, "lowest empty": 1.699}, "ωB97M-V_dipole_D": 3.72, "ωB97M-V_SMD_solvation_energy_kJ_per_mol": -365.7, "CCSD_T1_diagnostic": 0.021, "B3LYP-D4_zero_point_energy_kJ_per_mol": 34.9, "symmetry_number": 1, "searched": {"relaxations by the learned potential": 88, "constitutions ranked by DFT": 1, "forms that DFT began to relax": 3}, "its_clusters_with_outer_waters": [{"hydrogen_bonds_given_to_the_outer_waters": 1, "hydrogen_bonds_taken_from_them": 5, "ωB97M-V_charge_on_them_e": -0.4, "ωB97M-V_chemical_potential_less_that_with_no_outer_waters_kJ_per_mol": -34.4}, {"hydrogen_bonds_given_to_the_outer_waters": 1, "hydrogen_bonds_taken_from_them": 5, "ωB97M-V_charge_on_them_e": -0.4, "ωB97M-V_chemical_potential_less_that_with_no_outer_waters_kJ_per_mol": -32.3}, {"hydrogen_bonds_given_to_the_outer_waters": 1, "hydrogen_bonds_taken_from_them": 4, "ωB97M-V_charge_on_them_e": -0.36, "ωB97M-V_chemical_potential_less_that_with_no_outer_waters_kJ_per_mol": -36.6}]}, {"species": "[Zn(HO₂)(H₂O)₅]⁺", "spin": "singlet", "coordination_number": 6, "shape": "octahedral", "opposite_each_other": ["H₂O and H₂O", "H₂O and H₂O", "H₂O and O of HO₂"], "bonds_to_the_centre": [{"donor": "O of HO₂", "B3LYP-D4_lengths_Å": [2.01], "ωB97M-V_bond_orders": [0.19]}, {"donor": "H₂O", "B3LYP-D4_lengths_Å": [2.14, 2.153, 2.163, 2.179, 2.181], "ωB97M-V_bond_orders": [0.11, 0.1, 0.1, 0.1, 0.1]}], "ωB97M-V_charges_e": {"Zn": 1.56, "HO₂": -0.81, "H₂O, on average": 0.05}, "the_ligands'_movable_protons_are_on": {"O": 1}, "most_positive_proton": {"on": "O", "ωB97M-V_charge_e": 0.433, "B3LYP-D4_bond_length_Å": 0.971}, "ωB97M-V_levels_eV": {"highest filled": -9.306, "lowest empty": 0.501}, "ωB97M-V_dipole_D": 7.59, "ωB97M-V_SMD_solvation_energy_kJ_per_mol": -355.2, "CCSD_T1_diagnostic": 0.0116, "B3LYP-D4_zero_point_energy_kJ_per_mol": 362.8, "symmetry_number": 4, "searched": {"relaxations by the learned potential": 396, "constitutions ranked by DFT": 37, "forms that DFT began to relax": 7}, "other_forms": [{"form": "[Zn(H₂O₂)(OH)(H₂O)₄]⁺", "spin": "singlet", "shape": "octahedral", "donors": {"OH of H₂O₂": 1, "H₂O": 4, "OH": 1}, "the_ligands'_movable_protons_are_on": {"O": 1, "O, bound to the centre": 1}, "free_energy_above_it_with_no_outer_waters_kJ_per_mol": {"ωB97M-V": 2.7, "PBE0-D3(BJ)": -0.8, "r²SCAN-D4": 0.2, "LC-ωPBE-D3(BJ)": -0.4}}, {"form": "[Zn(HO₂)(H₂O)₄]⁺", "spin": "singlet", "shape": "trigonal bipyramidal", "donors": {"O of HO₂": 1, "H₂O": 4}, "the_ligands'_movable_protons_are_on": {"O": 1}, "free_energy_above_it_with_no_outer_waters_kJ_per_mol": {"ωB97M-V": 0.5, "PBE0-D3(BJ)": -3.1, "r²SCAN-D4": 3.0, "LC-ωPBE-D3(BJ)": -5.4}}], "B3LYP-D4_harmonic_wavenumbers_cm⁻¹": "35 41 76 78 89 93 117 121 128 131 136 143 158 183 211 221 263 270 275 289 323 384 400 404 420 427 432 515 523 538 544 564 811 901 1274 1571 1576 1577 1578 1587 3384 3740 3750 3751 3753 3754 3802 3825 3827 3829 3831", "B3LYP-D4_atoms_Å": "Zn 0.000 0.000 0.000; O -2.386 0.980 -1.264; O -1.862 -0.273 -0.707; O -0.668 0.287 2.057; O 1.987 0.337 0.722; O 0.249 -2.082 0.486; O -0.142 2.118 -0.416; O 0.977 -0.435 -1.898; H 2.096 1.168 1.212; H 0.403 -0.268 -2.663; H -0.218 1.004 2.531; H -1.018 2.041 -0.870; H 0.150 -2.675 -0.277; H -2.397 0.805 -2.221; H -0.381 -2.410 1.148; H -1.613 0.508 2.100; H 2.305 -0.358 1.321; H 0.480 2.428 -1.093; H 1.782 0.082 -2.065", "forms_compared_with_outer_waters": {"about": "Each is from its own search, and as DFT left it. Their free energies are by ωB97M-V and the learned potential's vibrations, and are unsure by about 10 kJ/mol. ", "forms": [{"form": "[Zn(HO₂)(H₂O)₅]⁺", "spin": "singlet", "shape": "octahedral", "donors": {"O of HO₂": 1, "H₂O": 5}, "the_ligands'_movable_protons_are_on": {"O": 1}, "free_energy_kJ_per_mol": 0}, {"form": "[Zn(H₂O₂)(OH)(H₂O)₄]⁺", "spin": "singlet", "shape": "octahedral", "donors": {"OH of H₂O₂": 1, "H₂O": 4, "OH": 1}, "the_ligands'_movable_protons_are_on": {"O": 1, "O, bound to the centre": 1}, "free_energy_kJ_per_mol": 9}]}, "its_clusters_with_outer_waters": [{"hydrogen_bonds_given_to_the_outer_waters": 10, "hydrogen_bonds_taken_from_them": 5, "ωB97M-V_charge_on_them_e": 0.29, "B3LYP-D4_bonds_to_the_centre_Å": {"O of HO₂": [2.069], "H₂O": [2.122, 2.154, 2.156, 2.177, 2.181]}, "ωB97M-V_chemical_potential_less_that_with_no_outer_waters_kJ_per_mol": -28.5}], "the_first_cluster's_B3LYP-D4_atoms_Å": "Zn 0.000 0.000 0.000; O -1.755 0.236 -2.360; O -1.535 -0.651 -1.225; O -1.335 0.635 1.522; O 1.629 0.733 1.203; O 0.192 -2.028 0.768; O -0.240 1.952 -0.944; O 1.507 -0.600 -1.420; H 1.297 1.360 1.894; H 1.173 -0.574 -2.349; H -0.940 1.124 2.269; H -0.909 1.643 -1.600; H 0.071 -2.593 -0.031; H -1.065 -0.070 -3.004; H -0.508 -2.345 1.395; H -2.081 0.084 1.861; H 2.039 -0.037 1.675; H 0.531 2.274 -1.485; H 2.297 -0.022 -1.386; O -2.501 -4.588 0.040; H -2.328 -4.096 0.877; H -3.453 -4.498 -0.114; O -0.757 -3.169 -1.583; H -1.119 -2.237 -1.585; H -1.438 -3.713 -1.123; O -1.804 -3.072 2.270; H -1.645 -3.466 3.141; H -2.467 -2.348 2.403; O 0.322 2.426 2.859; H 0.019 3.135 2.233; H 0.620 2.869 3.666; O -0.047 -3.337 -4.182; H 0.777 -3.840 -4.265; H -0.308 -3.417 -3.226; O 0.318 -0.672 -3.880; H 0.233 -1.635 -4.114; H 0.627 -0.217 -4.677; O 3.442 1.313 -0.749; H 2.931 1.237 0.091; H 4.380 1.272 -0.514; O 1.882 2.888 -2.328; H 1.903 2.544 -3.234; H 2.581 2.386 -1.846; O 2.581 -1.649 2.067; H 2.506 -1.892 3.003; H 1.761 -1.995 1.642; O -0.542 4.028 0.849; H -0.542 3.311 0.170; H -1.471 4.292 0.937; O -3.445 -0.953 2.161; H -3.771 -1.083 1.225; H -4.206 -0.683 2.696; O -3.946 -1.303 -0.428; H -3.022 -1.055 -0.750; H -4.033 -2.249 -0.624"}], "run_times": ["a search by a learned potential (OrbMol-v2, with a cheap continuum), with single points by B3LYP-D4 in C-PCM water in PySCF, 4 runs (3 to 22 atoms): 18 to 226 s each on 8 vCPUs (AMD EPYC).", "relaxation of the likeliest forms by B3LYP-D4 in C-PCM water, in PySCF, 4 runs (16 to 19 atoms): 71 to 414 s each on 8 vCPUs (AMD EPYC, Intel Xeon).", "a search by a learned potential (OrbMol-v2, with a cheap continuum), with single points and forces by B3LYP-D4 in C-PCM water in PySCF, 3 runs (19 atoms): 164 to 333 s each on 8 vCPUs (AMD EPYC, Intel Xeon).", "relaxation of the likeliest forms by B3LYP-D4 in C-PCM water, in PySCF, 2 runs (3 atoms): 17 to 31 s each on 4 vCPUs (AMD EPYC).", "vibrations by B3LYP-D4 in C-PCM water, in PySCF, 2 runs (3 atoms): 5 to 7 s each on 4 vCPUs (AMD EPYC).", "def2-TZVPD single points in PySCF, in four functionals in SMD water, and in ωB97M-V also in C-PCM and a vacuum, 11 runs (3 to 19 atoms): 11 to 385 s each on 4 vCPUs (AMD EPYC).", "vibrations by B3LYP-D4 in C-PCM water, in PySCF, 6 runs (16 to 19 atoms): 143 to 328 s each on 16 vCPUs (AMD EPYC).", "a search of outer waters by a learned potential (OrbMol-v2, with a cheap continuum), 8 runs (39 to 55 atoms): 526 to 1,112 s each on 32 vCPUs (AMD EPYC).", "relaxation with outer waters by B3LYP-D4 in C-PCM water, in PySCF, 8 runs (39 to 55 atoms): 289 to 756 s each on 16 vCPUs (AMD EPYC, Intel Xeon).", "vibrations with outer waters by B3LYP-D4 in C-PCM water, in PySCF, 11 runs (39 to 55 atoms): 663 to 2,797 s each on 32 vCPUs (AMD EPYC, Intel Xeon).", "def2-TZVPD single points in PySCF, in three functionals in SMD water, 5 runs (55 atoms): 1,024 to 1,324 s each on 16 vCPUs (AMD EPYC, Intel Xeon).", "def2-TZVPD single points in PySCF, in three functionals in SMD water, 3 runs (39 atoms): 1,070 to 1,214 s each on 8 vCPUs (AMD EPYC)."]}